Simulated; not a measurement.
{"formula": "K2HAsO4·6H2O", "space_group": "Cc", "property": "refractive index and optical absorption", "method": {"name": "r²SCAN by independent particles, moved to HSE06's gap, without excitons, local fields, phonons or spin–orbit coupling", "program": "dft", "known_error": "In our tests on 54 crystals with direct gaps over 1.2 eV, it missed the refractive index measured below the gap by 3% on average, while Abbe numbers were about a quarter too high, and absorption near the edge was often only half the measured."}, "notes": ["The onsets share the error of HSE06's gap. In our tests on 19 crystals other than halides to which it gave over 6 eV, HSE06 missed the measured gap, mostly an edge of absorption, by 0.65 eV on average, and was usually too narrow.", "The remaining notes are on the crystal's structure and ground state.", "The gap in r²SCAN is typically 20 to 30% too narrow, by our tests."], "values": {"refractive_index_at_long_wavelengths": 1.48, "electronic_permittivity": 2.19, "refractive_index_at_589_nm": 1.49, "refractive_index_at_589_nm_by_polarisation": {"at 46° from c": 1.48, "along b": 1.49, "at 41° from a": 1.49}, "birefringence_at_long_wavelengths": 0.014, "birefringence_at_589_nm": 0.015, "abbe_number": 69, "onset_of_direct_absorption_at_1_per_μm_eV": 6.91, "onset_above_band_gap_eV": 0.61, "onset_of_direct_absorption_at_10_per_μm_eV": 7.45, "direct_absorption_at_589_nm_per_μm": 0, "efficiency_of_an_ideal_solar_cell_0.5_μm_thick_by_direct_absorption_percent": 0.0}, "structure": {"cell": {"a": 9.191, "b": 9.359, "c": 12.602, "beta": 94.16}, "sites": [["K", "4a", 0, 0.1312, 0], ["K", "4a", 0.1235, 0.2521, 0.7133], ["H", "4a", 0.0234, 0.0426, 0.2749], ["H", "4a", 0.0865, 0.2119, 0.4627], ["H", "4a", 0.158, 0.4565, 0.4626], ["H", "4a", 0.2085, 0.4835, 0.0776], ["H", "4a", 0.2255, 0.1249, 0.4848], ["H", "4a", 0.2642, 0.3293, 0.9481], ["H", "4a", 0.2855, 0.1393, 0.1616], ["H", "4a", 0.3038, 0.1367, 0.3339], ["H", "4a", 0.3362, 0.143, 0.0469], ["H", "4a", 0.3594, 0.2079, 0.8979], ["H", "4a", 0.3678, 0.4692, 0.2637], ["H", "4a", 0.3983, 0.0633, 0.64], ["H", "4a", 0.4267, 0.0346, 0.3831], ["As", "4a", 0.0802, 0.339, 0.2497], ["O", "4a", 0.026, 0.3651, 0.3735], ["O", "4a", 0.1303, 0.141, 0.5121], ["O", "4a", 0.1486, 0.1741, 0.237], ["O", "4a", 0.1866, 0.4701, 0.2107], ["O", "4a", 0.2373, 0.4944, 0.004], ["O", "4a", 0.2632, 0.2288, 0.9241], ["O", "4a", 0.3665, 0.1093, 0.1187], ["O", "4a", 0.3804, 0.1277, 0.3917], ["O", "4a", 0.4214, 0.1637, 0.6629], ["O", "4a", 0.4681, 0.4586, 0.295]], "relaxed_in": "r²SCAN", "starting_structure": "a calculated one from the Materials Project"}, "ground_state": {"method": "r²SCAN", "program": "dft", "energy_above_hull_meV_per_atom": 0, "magnetic_order": "none"}, "notes_on_the_results": {"notes": ["Every transition is moved up by 1.23 eV, which makes the least direct gap 6.35 eV, as in HSE06. The band gap in HSE06 is 6.29 eV, and without phonons nothing is absorbed between the two.", "The transition across r²SCAN's least direct gap, at Γ, is forbidden or nearly so: its Kane energy 2|p|²/m is under 0.01 eV. The first transition at that point whose mean Kane energy is 1 eV or more lies 0.68 eV higher.", "Direct absorption that is under 1 per μm, but can still matter in a thick piece, begins at the least direct gap of 6.35 eV.", "Some polarisation reaches 1 per μm at 6.77 eV, and at 7.00 eV all of them do, a spread of 0.24 eV. The first polarisation lies nearly perpendicular to the ab plane and the last along a, 86° apart.", "Up to 13 eV, the mean ε₂, smoothed, has peaks of 1.2 at 8.3 eV, 1.5 at 10.1 eV and 1.6 at 11.5 eV."]}, "run_times": {"this_property": ["HSE06 single point with band energies (52 atoms, 12 k-points, bands at 3 k-points): 50 s on 16 vCPUs (AMD EPYC).", "r²SCAN single point with independent-particle optics, 2 runs (52 atoms, 30 k-points): 61 s (1 k-point for the optics, 86 empty bands) and 6.7 min (129 empty bands) on 16 vCPUs (AMD EPYC).", "Together these used 2.3 vCPU-hours."]}}